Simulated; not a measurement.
{"formula": "LaTaO4", "space_group": "P2_1/c", "property": "effective masses", "method": {"name": "r²SCAN without spin–orbit coupling or phonons, as the bare bands' conductivity masses, averaged over each edge's carriers at 300 K", "program": "The DFT code and BoltzTraP2 26.3.1", "known_error": "In our tests against HSE06 with spin–orbit coupling, r²SCAN's mean masses were 8% off for the electrons of 12 semiconductors and 13% off for the holes of nine, which were mostly too light."}, "notes": ["A carrier's mass is the harmonic mean over directions.", "The distance to the next band is the least at one k-point, among the states within 0.1 eV of the edge.", "Values are capped at 50 mₑ. A heavier mass is only rough, and the interpolation's noise can make it far too light.", "Coordinates of k are in the reciprocal axes of the conventional cell.", "The remaining notes are on the crystal's structure and ground state.", "A crystal with this formula and space group has been made, but this one began from another, predicted structure, and needn't have the same arrangement of atoms.", "In a wide-gap oxide of Ti, V, Nb, Ta, Mo or W, the gap in r²SCAN is typically 0 to 15% below the measured edge of absorption, by our tests."], "caution": "The crystal's structure or ground state is in some doubt; see the notes after the results.", "values": {"electron_mass_mₑ": 0.71, "electron_masses_by_direction_mₑ": {"along c": 0.35, "along b": 0.73, "normal to the bc plane": "over 50"}, "electron_density_of_states_mass_mₑ": 1.8, "effective_density_of_conduction_states_at_300_K_per_cm3": 6.2e+19, "conduction_bottom_at": "Γ", "distance_to_the_next_conduction_band_eV": 0.93, "hole_mass_mₑ": 2.8, "hole_masses_by_direction_mₑ": {"at 3° from c": 1.5, "along b": 3.0, "at 3° from the normal to the bc plane": 28}, "hole_density_of_states_mass_mₑ": 4.3, "effective_density_of_valence_states_at_300_K_per_cm3": 2.2e+20, "valence_top_at": "zone-boundary point k = (0.5, 0, 0)", "distance_to_the_next_valence_band_eV": 0.21}, "structure": {"cell": {"a": 5.831, "b": 5.217, "c": 5.747, "beta": 104.73}, "sites": [["La", "2a", 0, 0, 0], ["Ta", "2d", 0.5, 0, 0.5], ["O", "4e", 0.1806, 0.1347, 0.3989], ["O", "4e", 0.3918, 0.7428, 0.7184]], "relaxed_in": "r²SCAN", "starting_structure": "a calculated one from the Alexandria database"}, "ground_state": {"method": "r²SCAN", "program": "dft", "energy_above_hull_meV_per_atom": 110, "magnetic_order": "none"}, "notes_on_the_results": {"notes": ["Electrons, whose edge lies at Γ: 0.35 mₑ along c, 0.73 along b and 98 normal to the bc plane, with a harmonic mean of 0.71. Their density-of-states mass, with all bands and valleys, is 1.82 mₑ. At the edge's own wavevector, the next band lies 1.00 eV higher. Among the states within 0.1 eV of the edge, that vertical distance falls to about 0.93 eV.", "The remaining notes are on the crystal's structure and ground state.", "The crystal lies 110 meV per atom above another structure of this formula, a measured one (COD 1528966) in space group P2_1/c too but with its atoms arranged differently."]}, "run_times": {"this_property": ["r²SCAN single point with band energies (12 atoms, 60 k-points, bands at 96 k-points): 15 s on 4 vCPUs (AMD EPYC).", "r²SCAN single point with band energies, 4 runs (12 atoms, 60 k-points): from 9 s (bands at 284 k-points) to 14 s (bands at 320 k-points) on 16 vCPUs (AMD EPYC), summing to 44 s.", "BoltzTraP2, band interpolation and Boltzmann transport (12 atoms, 5 bands, 614 irreducible k-points): 10 s on 4 vCPUs (AMD EPYC).", "Together these used 13 vCPU-minutes."]}}